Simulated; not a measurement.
{"formula": "Nb", "space_group": "Im-3m", "property": "lattice thermal conductivity", "of": {"temperature_K": 600}, "method": {"name": "the phonons' Boltzmann equation with three-phonon, four-phonon and isotope scattering but none by electrons, and wave-like tunnelling between branches, on forces from r²SCAN", "program": "The DFT code, phono3py 4.13 and FourPhonon 1.3, with our own scripts for the force constants", "known_error": "Our test against measurement left out runs that failed such a check."}, "notes": ["In r²SCAN the crystal has no gap, or one of under 0.1 eV. Heat that electrons carry, which is most of a good metal's, is left out, and so is their scattering of phonons. In our test, InAs, InSb and black phosphorus, whose calculated gaps are under 0.1 eV, came within 13% of their measured conductivities. Cu, TiC and θ-TaN came within 15% of the lattice's part in published calculations that have that scattering, but W was 4 times as high. Al was about 2 to 3.5 times as high as published even without it.", "The supercells' electrons are smeared by 0.2 eV, which weakens any anomaly that comes from the Fermi surface.", "Wavevectors q are in the reciprocal axes of the conventional cell."], "caution": "Some of these results are doubtful; see the notes after them.", "structure": {"cell": {"a": 3.302}, "sites": [["Nb", "2a", 0, 0, 0]], "relaxed_in": "r²SCAN", "starting_structure": "a measured one from the Crystallography Open Database"}, "values": {"conductivity_W_per_m_K": null}, "ground_state": {"method": "r²SCAN", "program": "dft", "energy_above_hull_meV_per_atom": 0, "magnetic_order": "none"}, "notes_on_the_results": {"notes": ["The conductivity isn't settled, since the fitted force constants miss the cubic forces by 27.5%, where the limit is 25%. That is a failure of the fit, which in a magnet or a metal can come of the electrons changing their state as the atoms move.", "The solution itself came to 28.4 W/(m K), as a mean over directions. That and the figures below may be far off, and count as no values. The force constants were fitted to the forces in 66 randomly displaced supercells.", "The heat capacity is 2.27 MJ/(m³ K). In displacements as large as classical thermal motion's, the cubic forces are 16% of the harmonic ones. The strongest bonds set that figure, which says little of a loosely held atom. Over all the modes, most of which carry little heat, the phonons' widths are on average 1.1% of their frequencies. Four-phonon collisions make 13% of the scattering of those that carry the heat.", "Half of the heat is carried by phonons below 126 cm⁻¹, and nine tenths below 177, in a spectrum that reaches 220. Half is carried by free paths of over 23 nm, in modes that hold 18% of the heat capacity. Half is carried by phonons that are faster than 2.9 km/s, and half by those that live longer than 4.7 ps. These medians follow whichever modes still carry the heat, so more scattering can raise them.", "By frequency, in steps of 20 cm⁻¹ from zero, the shares of the heat are 1, 6, 4, 7, 11, 15, 17, 18, 12 and 7%, with 1% above 200. By branch, counted from the lowest at each wavevector, they are 34, 42 and 24%.", "These are the 8 modes with the largest shares of the heat on this mesh of 29,791 wavevectors, each with its number of equivalent wavevectors, its frequency, speed and lifetime, and their joint share: branch 3 at q = (1/31, 1/31, 0), ×12, 23 cm⁻¹, 4.9 km/s, 120 ps, 1.6%; branch 3 at q = (2/31, 1/31, 1/31), ×24, 39 cm⁻¹, 5.0 km/s, 46 ps, 1.0%; branch 3 at q = (3/31, 2/31, 1/31), ×48, 59 cm⁻¹, 4.8 km/s, 12 ps, 0.4%; branch 3 at q = (2/31, 0, 0), ×6, 36 cm⁻¹, 5.4 km/s, 52 ps, 0.4%; branch 3 at q = (4/31, 3/31, 1/31), ×48, 79 cm⁻¹, 4.4 km/s, 8.9 ps, 0.3%; branch 3 at q = (5/31, 3/31, 2/31), ×48, 95 cm⁻¹, 4.3 km/s, 7.3 ps, 0.3%; branch 3 at q = (5/31, 2/31, 1/31), ×48, 89 cm⁻¹, 4.7 km/s, 5.7 ps, 0.3%; branch 2 at q = (1/31, 1/31, 0), ×12, 12 cm⁻¹, 2.7 km/s, 59 ps, 0.3%. The modes nearest Γ also stand for the longer waves that the mesh misses, so their shares, and those of the lowest frequencies, depend on the mesh.", "It would be 36% higher without four-phonon scattering, the same with one isotope of each element, and 39% lower by relaxation times, which treat every collision as resisting the flow. The rise without four-phonon scattering is more than those collisions' share suggests, partly since it rests on modes with little other scattering, which are sampled coarsely. Tunnelling between modes gives under 0.5% of it. In grains of 100 nm, whose walls scatter every phonon, it is 22.2 W/(m K), or 78% as much.", "A separate calculation of its harmonic spectrum, by frozen waves, found no imaginary mode at its own wavevectors."]}, "run_times": {"this_property": ["Drawing of randomly displaced supercells: 1 s on 4 vCPUs (AMD EPYC).", "r²SCAN single point, 68 runs: from 7 s (16 atoms, 72 k-points) to 92 s (29 atoms, 112 k-points) on 16 vCPUs, summing to 30 min.", "r²SCAN single point, 2 runs (18 atoms, 48 k-points): 56 to 60 s each on 4 vCPUs (AMD EPYC).", "phono3py and FourPhonon, phonon Boltzmann transport with three-phonon scattering and randomly sampled four-phonon processes, after a fit of force constants to given forces (1 atom, 29,791 three-phonon q-points): 13 min on 16 vCPUs (Intel Xeon).", "Together these used 11 vCPU-hours."]}}